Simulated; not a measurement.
{"formula": "Rb3UNp2Se6", "space_group": "C2/m", "property": "electric field gradients and quadrupole couplings", "method": {"name": "r²SCAN+rVV10", "program": "dft", "known_error": "In our tests on 74 crystals, none a known magnet or with a U, 83 quadrupole couplings lay typically 10% from the measured ones, but small ones can be far off, and in four salts with nearly degenerate d orbitals Fe's Mössbauer splittings were mostly 1.6 to 3 times too large."}, "notes": ["The gradients are for atoms at rest. Vzz is the tensor's principal value of largest size. A coupling is the size of eQVzz/h, for the isotope's tabulated quadrupole moment Q (Stone, IAEA, INDC(NDS)-0833, 2021). A site's number counts its element's sites in the structure's order.", "Spin–orbit coupling is left out, which can move the gradients at and beside U and Np. In our tests it moved some heavy elements' by next to nothing, and Bi's in Bi₂Se₃ by over half.", "The gradients are those of the magnetic state, whose order, uneven filling of the orbitals or slight distortion can give a site a gradient or an asymmetry that the structure's symmetry forbids. Where it makes a site's atoms differ, the largest is given. An NQR line leaves out the hyperfine field of that order, which would split it.", "The remaining notes are on the crystal's structure and ground state.", "A partly filled 5f shell has several states in r²SCAN, and a calculation can end in one that is up to 0.1 eV per atom above the lowest, with another gap and another ranking of the magnetic orders.", "The ground state's moments on uranium and neptunium are the spins alone, without the orbital moments that spin–orbit coupling brings. The real moments on uranium and neptunium, and their order, may be quite different, or they may vanish.", "r²SCAN puts the filled 5f levels of uranium and neptunium too high and the empty ones too low, so the real gap may be much wider than r²SCAN's.", "With spin–orbit coupling a gap in r²SCAN+rVV10 is usually too narrow, so it needn't be nearer the real one than the gap without.", "r²SCAN+rVV10 can choose the wrong magnetic order, or give one to a crystal that really has none."], "caution": "Some of these results are doubtful; see the notes after them.", "values": {"sites": {"Rb1": {"Vzz_1e21_V_per_m2": -4.53, "asymmetry": 0.02, "Vzz_axis": "at 46° to its shortest bond (to Se)", "isotope": "87Rb", "quadrupole_coupling_size_MHz": 14.6, "highest_NQR_line_MHz": 7.3}, "Rb2": {"Vzz_1e21_V_per_m2": -4.6, "asymmetry": 0.01, "Vzz_axis": "at 47° to its shortest bond (to Se)", "isotope": "87Rb", "quadrupole_coupling_size_MHz": 14.8, "highest_NQR_line_MHz": 7.42}, "U": {"Vzz_1e21_V_per_m2": null}, "Np": {"Vzz_1e21_V_per_m2": null}, "Se1": {"Vzz_1e21_V_per_m2": -0.47, "asymmetry": 0.87}, "Se2": {"Vzz_1e21_V_per_m2": 0.35, "asymmetry": 0.48}}}, "structure": {"cell": {"a": 7.486, "b": 12.953, "c": 8.299, "beta": 107.41}, "sites": [["Rb", "2a", 0, 0, 0], ["Rb", "4g", 0, 0.333, 0], ["U", "2d", 0, 0.5, 0.5], ["Np", "4h", 0, 0.1669, 0.5], ["Se", "4i", 0.2354, 0, 0.7023], ["Se", "8j", 0.2339, 0.3333, 0.7022]], "relaxed_in": "r²SCAN+rVV10", "starting_structure": "a calculated one from the Alexandria database"}, "ground_state": {"method": "r²SCAN+rVV10", "program": "dft", "energy_above_hull_meV_per_atom": 0, "magnetic_order": "ferromagnetic"}, "notes_on_the_results": {"notes": ["In 10²¹ V/m², Vzz comes out as +6.08 (asymmetry 0.12) at U and +9.86 (asymmetry 0.42) at Np. That isn't given as a value, since the f shell may be partly filled, and this calculation can't be relied on for which of its orbitals are filled.", "Where the asymmetry is near 1, Vzz's sign and axis say little."]}, "run_times": {"this_property": ["r²SCAN+rVV10 single point with electric field gradients (12 atoms, 128 k-points, spin-polarised): 3.7 min on 16 vCPUs (Intel Xeon)."]}}